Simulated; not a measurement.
{"formula": "TbAsSe", "space_group": "Pnma", "property": "phonon spectrum", "method": {"name": "harmonic phonons by finite displacements in r²SCAN", "program": "Our DFT code for the forces and phonopy 4.13 for the interpolation, with our own scripts for the force constants and sums", "known_error": "In our tests on crystals that r²SCAN makes metals without moments, the entropy at 298 K was typically 2% from the measured one and at worst 13% too low (13 crystals), the highest optical frequency at Γ, without any longitudinal shift, typically 4% and at worst 14% (14), and the zone's boundary wasn't tested."}, "notes": ["The force constants are from frozen waves at 8 distinct wavevectors, on a superlattice that is at least 7 Å across. The softest waves were calculated again with more k-points.", "The electrons are smeared by 0.15 eV, which weakens any anomaly that comes from the Fermi surface.", "On a superlattice under 10 Å across the displacements may be off by 5% or more, since it has few of the long waves on which they rest.", "The sums over the modes are given whether or not the crystal survives to each temperature, and leave out anharmonicity, thermal expansion and the electrons' part.", "The sums also lack the part of the 4f electrons that are held in the core.", "The k-points can move a metal's low modes far: in our tests a denser mesh raised one by half in one metal, and made a large imaginary one real in another.", "An instability that the Fermi surface causes between the calculated wavevectors could be missed, as could a weak one to a uniform strain.", "The Debye temperature is that of a Debye spectrum with the same mean frequency, and can lie far from the usual one, which rests on the sound waves.", "The dispersion's lines are in the reciprocal axes of the conventional cell, and run from Γ up to the wave that doubles the primitive cell. A point with * is interpolated, which is least sure for the lowest branches, and can make a real mode imaginary. On a superlattice under 10 Å across, a low mode with * can be off by half or more, as one was in our test of HfVGe.", "Wavevectors q are in the reciprocal axes of the conventional cell.", "Our tests of these vibrations against measurement had no crystal with a partly filled 4f shell in the core.", "The remaining notes are on the crystal's structure and ground state.", "Tb is calculated as trivalent, with its 4f electrons held in the core, so their moment and levels are left out. Its PAW file is pslibrary's, regenerated with an added f projector that was set by agreement with VASP."], "caution": "Some of these results are doubtful; see the notes after them.", "structure": {"cell": {"a": 17.548, "b": 3.9, "c": 3.949}, "sites": [["Tb", "4c", 0.1397, 0.25, 0.2331], ["As", "4c", 0.0019, 0.25, 0.7105], ["Se", "4c", 0.3126, 0.25, 0.2355]], "relaxed_in": "r²SCAN", "starting_structure": "a calculated one from the Materials Project"}, "values": {"has_imaginary_modes": false, "highest_frequency_cm-1": 229, "optical_frequencies_at_gamma_cm-1": [40, 40, 45, 45, 67, 68, 73, 77, 81, 81, 83, 88, 122, 129, 133, 134, 135, 150, 156, 156, 159, 160, 160, 161, 162, 170, 172, 178, 179, 180, 180, 201, 202], "frequencies_at_zone_boundary_cm-1": {"q = (1/2, 0, 0)": [22, 22, 22, 22, 40, 40, 58, 58, 60, 60, 81, 81, 85, 85, 107, 107, 116, 116, 134, 134, 158, 158, 159, 159, 161, 161, 164, 164, 175, 175, 179, 179, 180, 180, 201, 201], "q = (1/2, 0, 1/2)": [79, 79, 89, 89, 92, 92, 96, 96, 107, 107, 114, 114, 130, 130, 130, 130, 141, 141, 148, 148, 156, 156, 157, 157, 158, 158, 171, 171, 192, 192, 193, 193, 199, 199, 229, 229], "q = (0, 0, 1/2)": [79, 79, 88, 88, 92, 92, 96, 96, 107, 107, 115, 115, 127, 127, 134, 134, 140, 140, 149, 149, 156, 156, 157, 157, 158, 158, 171, 171, 191, 191, 193, 193, 199, 199, 229, 229], "q = (0, 1/2, 0)": [82, 82, 83, 83, 95, 95, 96, 96, 123, 123, 126, 126, 134, 134, 135, 135, 149, 149, 152, 152, 157, 157, 158, 158, 162, 162, 163, 163, 192, 192, 193, 193, 200, 200, 200, 200], "q = (1/2, 1/2, 0)": [83, 83, 83, 83, 95, 95, 95, 95, 125, 125, 125, 125, 134, 134, 134, 134, 150, 150, 150, 150, 158, 158, 158, 158, 163, 163, 163, 163, 192, 192, 192, 192, 200, 200, 200, 200], "q = (0, 1/2, 1/2)": [87, 87, 88, 88, 95, 95, 101, 101, 103, 103, 108, 108, 112, 112, 112, 112, 138, 138, 139, 139, 146, 146, 147, 147, 166, 166, 166, 166, 169, 169, 170, 170, 192, 192, 192, 192], "q = (1/2, 1/2, 1/2)": [87, 87, 87, 87, 97, 97, 97, 97, 106, 106, 106, 106, 112, 112, 112, 112, 138, 138, 138, 138, 146, 146, 146, 146, 166, 166, 166, 166, 170, 170, 170, 170, 192, 192, 192, 192]}, "dispersion_cm-1": {"(ζ, 0, 0)": {"ζ = 0": [0, 0, 0, 40, 40, 45, 45, 67, 68, 73, 77, 81, 81, 83, 88, 122, 129, 133, 134, 135, 150, 156, 156, 159, 160, 160, 161, 162, 170, 172, 178, 179, 180, 180, 201, 202], "ζ = 1/4*": [11, 11, 21, 32, 32, 51, 52, 58, 64, 66, 78, 82, 83, 87, 95, 117, 123, 126, 133, 135, 156, 156, 159, 159, 161, 161, 161, 162, 166, 178, 178, 179, 180, 180, 201, 202], "ζ = 1/2": [22, 22, 22, 22, 40, 40, 58, 58, 60, 60, 81, 81, 85, 85, 107, 107, 116, 116, 134, 134, 158, 158, 159, 159, 161, 161, 164, 164, 175, 175, 179, 179, 180, 180, 201, 201]}, "(0, ζ, 0)": {"ζ = 0": [0, 0, 0, 40, 40, 45, 45, 67, 68, 73, 77, 81, 81, 83, 88, 122, 129, 133, 134, 135, 150, 156, 156, 159, 160, 160, 161, 162, 170, 172, 178, 179, 180, 180, 201, 202], "ζ = 1/4*": [45, 62, 65, 71, 72, 74, 83, 90, 100, 102, 109, 112, 112, 113, 123, 125, 140, 143, 145, 146, 147, 156, 156, 158, 160, 163, 172, 173, 173, 174, 181, 181, 187, 189, 197, 198], "ζ = 1/2": [82, 82, 83, 83, 95, 95, 96, 96, 123, 123, 126, 126, 134, 134, 135, 135, 149, 149, 152, 152, 157, 157, 158, 158, 162, 162, 163, 163, 192, 192, 193, 193, 200, 200, 200, 200]}, "(0, 0, ζ)": {"ζ = 0": [0, 0, 0, 40, 40, 45, 45, 67, 68, 73, 77, 81, 81, 83, 88, 122, 129, 133, 134, 135, 150, 156, 156, 159, 160, 160, 161, 162, 170, 172, 178, 179, 180, 180, 201, 202], "ζ = 1/4*": [45, 61, 62, 69, 72, 72, 81, 88, 89, 92, 98, 102, 110, 111, 116, 124, 135, 142, 143, 147, 147, 156, 157, 157, 162, 165, 169, 171, 171, 175, 180, 181, 188, 190, 216, 216], "ζ = 1/2": [79, 79, 88, 88, 92, 92, 96, 96, 107, 107, 115, 115, 127, 127, 134, 134, 140, 140, 149, 149, 156, 156, 157, 157, 158, 158, 171, 171, 191, 191, 193, 193, 199, 199, 229, 229]}}, "density_of_states": {"bin_width_cm-1": 20, "percent_of_modes": [0, 1, 2, 7, 14, 13, 12, 17, 17, 14, 2, 0]}, "mean_frequency_cm-1": 136, "mean_frequency_by_element_cm-1": {"Tb": 110, "As": 144, "Se": 154}, "debye_temperature_of_the_mean_frequency_K": 261, "widest_gap_cm-1": 0, "zero_point_energy_meV_per_atom": 25.3, "vibrational_free_energy_meV_per_atom": {"50 K": 25, "100 K": 20, "200 K": -2, "298 K": -35, "600 K": -182, "1000 K": -436}, "vibrational_entropy_J_per_K_mol_atoms": {"50 K": 3.9, "100 K": 13.4, "200 K": 27.9, "298 K": 37.3, "600 K": 54.4, "1000 K": 67.1}, "isochoric_heat_capacity_J_per_K_mol_atoms": {"50 K": 8.8, "100 K": 18.1, "200 K": 22.9, "298 K": 24.0, "600 K": 24.7, "1000 K": 24.9}, "isochoric_specific_heat_at_298_K_J_per_g_K": 0.23, "mean_on_site_force_constant_N_per_m": {"Tb": 124, "As": 99, "Se": 116}, "rms_displacement_along_one_axis_at_298_K_Å": {"Tb": 0.076, "As": 0.084, "Se": 0.076}, "rms_displacement_along_one_axis_at_0_K_Å": {"Tb": 0.033, "As": 0.042, "Se": 0.039}, "rms_displacement_by_axis_at_298_K_Å": {"Tb": {"a": 0.083, "b": 0.071, "c": 0.072}, "As": {"a": 0.085, "b": 0.084, "c": 0.082}, "Se": {"a": 0.083, "b": 0.072, "c": 0.073}}}, "ground_state": {"method": "r²SCAN", "program": "our DFT code", "energy_above_hull_meV_per_atom": 0, "magnetic_order_without_4f_moments": "none"}, "notes_on_the_results": {"notes": ["The zone's boundary is listed only where a wave doubles the cell. The softest mode there has 52% of its kinetic energy on Tb, 25% on Se and 22% on As, and moves the atoms mostly along c.", "The spectrum has no gap wider than 6 cm⁻¹.", "It's calculated as a metal, without LO–TO splitting, so if the real crystal has a gap, the top of each band of modes may be too low.", "The remaining notes are on the crystal's structure and ground state.", "The ground state's bands, in r²SCAN, touch or overlap only slightly, and that functional can close a real gap."]}, "run_times": {"this_property": ["Our DFT code, r²SCAN single point (12 atoms, 240 k-points): 40 s on 4 vCPUs (AMD EPYC).", "Our DFT code, r²SCAN single point, 57 runs: from 20 s (12 atoms, 512 k-points) to 2.2 min (24 atoms, 256 k-points) on 16 vCPUs, summing to 54 min.", "phonopy, phonon spectrum and thermal properties from given force constants (12 atoms): 2 s on 4 vCPUs (Intel Xeon).", "phonopy, phonon density of states from given force constants (12 atoms): 1 s on 4 vCPUs (Intel Xeon).", "phonopy, phonon dispersion from given force constants (12 atoms): 1 s on 4 vCPUs (Intel Xeon).", "Together these used 14 vCPU-hours."]}}